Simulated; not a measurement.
{"formula": "YbCdP2O7", "space_group": "P-1", "property": "Bader charges", "method": {"name": "r²SCAN, with Bader's analysis of the density", "program": "our DFT code", "known_error": "In our tests on over 100 crystals, our DFT code's and VASP's mean charges of an element differed by 0.01 e in the median, and by about 0.3 e at most, in perchlorates, where our DFT code's match a calculation with all the electrons."}, "notes": ["Sites are numbered by element in the order of the structure's list, and are given only where an element's atoms differ by 0.05 e or more.", "A Bader charge is not an oxidation state: in a salt it's usually smaller, and in an alloy it also counts how the atoms share the space.", "Our own script averages the atoms' charges, and gives any maximum of the density on a bond between two like atoms of a non-metal or metalloid to those atoms.", "Electrons between the atoms, as in an electride, count as an atom's unless the density has a maximum there.", "The values leave out spin–orbit coupling.", "The remaining notes are on the crystal's structure and ground state.", "r²SCAN binds trivalent Yb too weakly, by about 0.6 eV for each Yb atom beyond its usual error, and divalent YbCl₂ by 0.4, in our tests against measurement.", "r²SCAN can give a metal moments that are too large, or that the real one lacks, and can choose the wrong order."], "caution": "The crystal's structure or ground state is in some doubt; see the notes after the results.", "values": {"mean_charges_e": {"Yb": 1.79, "Cd": 1.38, "P": 3.86, "O": -1.56}, "charges_of_unlike_sites_e": {"O1": -1.55, "O2": -1.57, "O3": -1.54, "O4": -1.62, "O5": -1.53, "O6": -1.53, "O7": -1.54}, "mean_basin_volumes_Å3": {"Yb": 14.6, "Cd": 14.8, "P": 2.8, "O": 14.2}}, "structure": {"cell": {"a": 6.691, "b": 6.689, "c": 6.578, "alpha": 66.19, "beta": 88.37, "gamma": 84.83}, "sites": [["Yb", "2i", 0.1177, 0.2466, 0.3013], ["Cd", "2i", 0.3558, 0.3876, 0.7383], ["P", "2i", 0.1426, 0.7427, 0.2201], ["P", "2i", 0.3681, 0.8683, 0.8028], ["O", "2i", 0.0192, 0.356, 0.8623], ["O", "2i", 0.0639, 0.8826, 0.3411], ["O", "2i", 0.2446, 0.7149, 0.752], ["O", "2i", 0.2586, 0.904, 0.0117], ["O", "2i", 0.298, 0.5515, 0.3528], ["O", "2i", 0.3619, 0.1004, 0.6247], ["O", "2i", 0.4214, 0.2355, 0.1133]], "relaxed_in": "r²SCAN", "starting_structure": "a guess, made by putting other elements into another crystal's structure, and relaxing or resizing it with learned potentials"}, "ground_state": {"method": "r²SCAN", "program": "our DFT code", "energy_above_hull_meV_per_atom": 56, "magnetic_order": "ferromagnetic", "kind_of_order_is_decided_in_this_method": false}, "notes_on_the_results": {"notes": ["The remaining notes are on the crystal's structure and ground state.", "The magnetic order is undecided, since no order with opposed spins was tried.", "r²SCAN puts ytterbium's filled 4f states too high, which often closes a gap, and then makes its magnetic order unreliable. In that functional the crystal's electrons nearly fill whole bands, so the real one may well be a semiconductor.", "Spin–orbit coupling takes the ground state's density of states at the Fermi level from 0.32 to 0.86 per eV per atom. So large a change may come from a sharp peak, and is then unreliable.", "Its moment on Yb probably comes from its 4f states lying too high, since divalent Yb has none."]}, "run_times": {"this_property": ["Our DFT code, r²SCAN single point with Bader charges (22 atoms, 384 k-points, spin-polarised): 26 min on 32 vCPUs (Intel Xeon)."]}}